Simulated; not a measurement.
{"material": "amorphous Ti₀.₈Zr₀.₂O₂ on GaN", "family": "amorphous insulators on GaN and silicon carbide", "design": {"channel": "GaN", "host": "Ti", "guest": "Zr", "share": 0.2, "nitrogen": 0}, "what": "one periodic stack of amorphous Ti₀.₈Zr₀.₂O₂ and GaN(0001), with two interfaces", "formula": "Ga120Ti28Zr7H18N120O79", "method": "Quenched from the melt with the learned potential PET-MAD, and partly relaxed in r²SCAN with the channel's inner planes held. The barriers use this stack's line-up, HSE06 edges for the channel, and dielectric-dependent PBE0 edges for the vibrating glass. The channel is two mirrored halves, whose backs are capped with hydrogen and face each other across a gap.", "check_against_measurements": {"summary": "Barriers for holes were compared with 18 photoemission values from three groups, mostly of simple oxides on GaN. A change of insulator within one group's values was 0.63 eV off, against 1.03 eV for predicting no change, but among the metal oxides alone it was hardly better than predicting no change. Barriers for electrons failed the same check (1.6 eV off, no better than no change), and oxynitrides, the interface's own dipole and the other properties are unchecked.", "properties": {"barrier for holes": {"bar": "missed, with an error in a change of 0.63 eV, where 0.5 was allowed and predicting no change gives 1.03", "least_change_taken_as_resolved": "0.65 eV"}}, "failed": {"barrier for electrons": "an error in a change of 1.63 eV, against a bar of 0.50 and 1.60 for predicting no change"}}, "known_limit": "Against 12 measured cases on GaN and SiC, ten of this method's conduction edges were within about 0.8 eV, as often high as low. MgO's was about 3 eV too low, and that of an oxide of Al and Ti 1.5 eV too high. So a change in the barrier for electrons between insulators was no better than predicting none.", "caveats": ["By our own rule, a cell is partly crystallised if its cations' strongest Bragg peak is over half a perfect crystal's. Glassy ones have 0.15 to 0.4 of it, and some lie between.", "The hybrid's gaps of these glasses can miss those of real films by about 2 eV either way. Silica's is 9.9 eV against a measured 8.9 (Afanas'ev and Stesmans, 2000), and MgO's barriers on GaN are 2.3 eV for holes and 0.1 for electrons, against a measured 1.2 and 2.8 (Supardan and colleagues, 2019)."], "against_photoemission": "This very pair wasn't compared. In the check's TiO₂ on GaN, the insulator's conduction edge over the channel's valence edge is 0.53 eV above one group's measured value, and the barrier for holes is 0.34 eV above one group's measured value. This design may miss by another amount.", "quench_ps": 13.8, "partly_crystallised": false, "strongest_bragg_peak_of_the_cations": 0.249, "barriers_ev": {"electrons": 0.626, "holes": 0.998}, "r2scan_gap_at_one_k_point_ev": 2.405, "largest_force_left_ev_angstrom": 0.326, "structure_from_learned_potential": {"lattice_angstrom": [[9.567, 5.524, 0.0], [-9.567, 5.524, 0.0], [0.0, 0.0, 43.754]], "sites_fractional": [["Ga", 0.0062, 0.5014, 0.642], ["Ga", 0.1699, 0.8382, 0.6407], ["Ga", 0.9996, 0.0003, 0.6387], ["Ga", 0.1657, 0.3326, 0.6385], ["Ga", 0.3335, 0.6746, 0.6412], ["Ga", 0.3336, 0.1688, 0.6408], ["Ga", 0.4995, 0.5097, 0.6413], ["Ga", 0.676, 0.843, 0.6438], ["Ga", 0.5009, 0.0075, 0.6422], ["Ga", 0.6672, 0.3422, 0.6416], ["Ga", 0.8337, 0.6688, 0.6396], ["Ga", 0.8374, 0.1744, 0.6411], ["N", 0.1671, 0.6699, 0.6262], ["N", 0.3354, 0.0049, 0.6256], ["N", 0.1677, 0.1664, 0.6251], ["N", 0.3321, 0.5053, 0.6271], ["N", 0.5065, 0.8408, 0.6283], ["N", 0.4988, 0.3408, 0.627], ["N", 0.6673, 0.6732, 0.6265], ["N", 0.8359, 0.0066, 0.626], ["N", 0.6686, 0.1746, 0.6277], ["N", 0.8381, 0.5026, 0.6274], ["N", 0.0011, 0.8335, 0.6259], ["N", 0.0016, 0.3357, 0.625], ["Ga", 0.1665, 0.6667, 0.5819], ["Ga", 0.3338, 0.0006, 0.5817], ["Ga", 0.1671, 0.1663, 0.5812], ["Ga", 0.3335, 0.5011, 0.582], ["Ga", 0.5018, 0.8348, 0.5829], ["Ga", 0.4996, 0.3342, 0.5822], ["Ga", 0.6665, 0.6681, 0.582], ["Ga", 0.833, 0.0006, 0.5818], ["Ga", 0.6668, 0.1675, 0.5825], ["Ga", 0.8343, 0.4999, 0.5823], ["Ga", 0.0006, 0.8331, 0.5815], ["Ga", 0.9996, 0.3334, 0.5813], ["N", 0.0, 0.5, 0.5673], ["N", 0.1667, 0.8333, 0.5673], ["N", 0.0, 0.0, 0.5673], ["N", 0.1667, 0.3333, 0.5673], ["N", 0.3333, 0.6667, 0.5673], ["N", 0.3333, 0.1667, 0.5673], ["N", 0.5, 0.5, 0.5673], ["N", 0.6667, 0.8333, 0.5673], ["N", 0.5, 0.0, 0.5673], ["N", 0.6667, 0.3333, 0.5673], ["N", 0.8333, 0.6667, 0.5673], ["N", 0.8333, 0.1667, 0.5673], ["Ga", 0.0, 0.5, 0.5225], ["Ga", 0.1667, 0.8333, 0.5225], ["Ga", 0.0, 0.0, 0.5225], ["Ga", 0.1667, 0.3333, 0.5225], ["Ga", 0.3333, 0.6667, 0.5225], ["Ga", 0.3333, 0.1667, 0.5225], ["Ga", 0.5, 0.5, 0.5225], ["Ga", 0.6667, 0.8333, 0.5225], ["Ga", 0.5, 0.0, 0.5225], ["Ga", 0.6667, 0.3333, 0.5225], ["Ga", 0.8333, 0.6667, 0.5225], ["Ga", 0.8333, 0.1667, 0.5225], ["N", 0.1667, 0.6667, 0.5079], ["N", 0.3333, 1.0, 0.5079], ["N", 0.1667, 0.1667, 0.5079], ["N", 0.3333, 0.5, 0.5079], ["N", 0.5, 0.8333, 0.5079], ["N", 0.5, 0.3333, 0.5079], ["N", 0.6667, 0.6667, 0.5079], ["N", 0.8333, 1.0, 0.5079], ["N", 0.6667, 0.1667, 0.5079], ["N", 0.8333, 0.5, 0.5079], ["N", 0.0, 0.8333, 0.5079], ["N", 1.0, 0.3333, 0.5079], ["Ga", 0.1667, 0.6667, 0.4632], ["Ga", 0.3333, 1.0, 0.4632], ["Ga", 0.1667, 0.1667, 0.4632], ["Ga", 0.3333, 0.5, 0.4632], ["Ga", 0.5, 0.8333, 0.4632], ["Ga", 0.5, 0.3333, 0.4632], ["Ga", 0.6667, 0.6667, 0.4632], ["Ga", 0.8333, 1.0, 0.4632], ["Ga", 0.6667, 0.1667, 0.4632], ["Ga", 0.8333, 0.5, 0.4632], ["Ga", 0.0, 0.8333, 0.4632], ["Ga", 1.0, 0.3333, 0.4632], ["N", 0.0, 0.5, 0.4485], ["N", 0.1667, 0.8333, 0.4485], ["N", 0.0, 0.0, 0.4485], ["N", 0.1667, 0.3333, 0.4485], ["N", 0.3333, 0.6667, 0.4485], ["N", 0.3333, 0.1667, 0.4485], ["N", 0.5, 0.5, 0.4485], ["N", 0.6667, 0.8333, 0.4485], ["N", 0.5, 0.0, 0.4485], ["N", 0.6667, 0.3333, 0.4485], ["N", 0.8333, 0.6667, 0.4485], ["N", 0.8333, 0.1667, 0.4485], ["Ga", 0.0, 0.5, 0.4038], ["Ga", 0.1667, 0.8333, 0.4038], ["Ga", 0.0, 0.0, 0.4038], ["Ga", 0.1667, 0.3333, 0.4038], ["Ga", 0.3333, 0.6667, 0.4038], ["Ga", 0.3333, 0.1667, 0.4038], ["Ga", 0.5, 0.5, 0.4038], ["Ga", 0.6667, 0.8333, 0.4038], ["Ga", 0.5, 0.0, 0.4038], ["Ga", 0.6667, 0.3333, 0.4038], ["Ga", 0.8333, 0.6667, 0.4038], ["Ga", 0.8333, 0.1667, 0.4038], ["N", 0.1667, 0.6667, 0.3892], ["N", 0.3333, 1.0, 0.3892], ["N", 0.1667, 0.1667, 0.3892], ["N", 0.3333, 0.5, 0.3892], ["N", 0.5, 0.8333, 0.3892], ["N", 0.5, 0.3333, 0.3892], ["N", 0.6667, 0.6667, 0.3892], ["N", 0.8333, 1.0, 0.3892], ["N", 0.6667, 0.1667, 0.3892], ["N", 0.8333, 0.5, 0.3892], ["N", 0.0, 0.8333, 0.3892], ["N", 1.0, 0.3333, 0.3892], ["H", 0.3333, 1.0, 0.3659], ["H", 0.1667, 0.1667, 0.3659], ["H", 0.3333, 0.5, 0.3659], ["H", 0.5, 0.8333, 0.3659], ["H", 0.6667, 0.6667, 0.3659], ["H", 0.6667, 0.1667, 0.3659], ["H", 0.8333, 0.5, 0.3659], ["H", 0.0, 0.8333, 0.3659], ["H", 1.0, 0.3333, 0.3659], ["Ga", 0.9985, 0.4994, 0.0006], ["Ga", 0.1594, 0.8289, 0.0026], ["Ga", 0.9956, 0.9946, 0.0012], ["Ga", 0.1613, 0.3301, 0.9989], ["Ga", 0.3286, 0.6655, 0.9989], ["Ga", 0.3288, 0.168, 0.0014], ["Ga", 0.4938, 0.5006, 0.9992], ["Ga", 0.6664, 0.8344, 0.998], ["Ga", 0.494, 0.0012, 0.9984], ["Ga", 0.6622, 0.3313, 0.0014], ["Ga", 0.8299, 0.663, 0.0021], ["Ga", 0.832, 0.1662, 1.0], ["N", 0.1646, 0.6639, 0.0156], ["N", 0.3279, 0.9991, 0.0147], ["N", 0.1609, 0.1646, 0.0147], ["N", 0.3264, 0.4981, 0.0143], ["N", 0.4976, 0.8346, 0.0123], ["N", 0.4974, 0.3361, 0.015], ["N", 0.6624, 0.6663, 0.0139], ["N", 0.8307, 0.9994, 0.0144], ["N", 0.663, 0.1636, 0.0141], ["N", 0.8302, 0.4955, 0.0154], ["N", 0.9942, 0.8294, 0.0169], ["N", 0.9981, 0.3327, 0.0149], ["Ga", 0.1667, 0.6657, 0.0597], ["Ga", 0.3331, 1.0, 0.0594], ["Ga", 0.1657, 0.1667, 0.0593], ["Ga", 0.3321, 0.4996, 0.0588], ["Ga", 0.4998, 0.8336, 0.0581], ["Ga", 0.5, 0.3345, 0.0595], ["Ga", 0.6658, 0.6668, 0.0589], ["Ga", 0.8329, 0.9998, 0.059], ["Ga", 0.6664, 0.166, 0.059], ["Ga", 0.8335, 0.4994, 0.0597], ["Ga", 0.9994, 0.833, 0.0604], ["Ga", 0.0003, 0.3333, 0.0592], ["N", 0.0, 0.5, 0.074], ["N", 0.1667, 0.8333, 0.074], ["N", 0.0, 0.0, 0.074], ["N", 0.1667, 0.3333, 0.074], ["N", 0.3333, 0.6667, 0.074], ["N", 0.3333, 0.1667, 0.074], ["N", 0.5, 0.5, 0.074], ["N", 0.6667, 0.8333, 0.074], ["N", 0.5, 0.0, 0.074], ["N", 0.6667, 0.3333, 0.074], ["N", 0.8333, 0.6667, 0.074], ["N", 0.8333, 0.1667, 0.074], ["Ga", 0.0, 0.5, 0.1187], ["Ga", 0.1667, 0.8333, 0.1187], ["Ga", 0.0, 0.0, 0.1187], ["Ga", 0.1667, 0.3333, 0.1187], ["Ga", 0.3333, 0.6667, 0.1187], ["Ga", 0.3333, 0.1667, 0.1187], ["Ga", 0.5, 0.5, 0.1187], ["Ga", 0.6667, 0.8333, 0.1187], ["Ga", 0.5, 0.0, 0.1187], ["Ga", 0.6667, 0.3333, 0.1187], ["Ga", 0.8333, 0.6667, 0.1187], ["Ga", 0.8333, 0.1667, 0.1187], ["N", 0.1667, 0.6667, 0.1333], ["N", 0.3333, 1.0, 0.1333], ["N", 0.1667, 0.1667, 0.1333], ["N", 0.3333, 0.5, 0.1333], ["N", 0.5, 0.8333, 0.1333], ["N", 0.5, 0.3333, 0.1333], ["N", 0.6667, 0.6667, 0.1333], ["N", 0.8333, 1.0, 0.1333], ["N", 0.6667, 0.1667, 0.1333], ["N", 0.8333, 0.5, 0.1333], ["N", 0.0, 0.8333, 0.1333], ["N", 1.0, 0.3333, 0.1333], ["Ga", 0.1667, 0.6667, 0.1781], ["Ga", 0.3333, 1.0, 0.1781], ["Ga", 0.1667, 0.1667, 0.1781], ["Ga", 0.3333, 0.5, 0.1781], ["Ga", 0.5, 0.8333, 0.1781], ["Ga", 0.5, 0.3333, 0.1781], ["Ga", 0.6667, 0.6667, 0.1781], ["Ga", 0.8333, 1.0, 0.1781], ["Ga", 0.6667, 0.1667, 0.1781], ["Ga", 0.8333, 0.5, 0.1781], ["Ga", 0.0, 0.8333, 0.1781], ["Ga", 1.0, 0.3333, 0.1781], ["N", 0.0, 0.5, 0.1927], ["N", 0.1667, 0.8333, 0.1927], ["N", 0.0, 0.0, 0.1927], ["N", 0.1667, 0.3333, 0.1927], ["N", 0.3333, 0.6667, 0.1927], ["N", 0.3333, 0.1667, 0.1927], ["N", 0.5, 0.5, 0.1927], ["N", 0.6667, 0.8333, 0.1927], ["N", 0.5, 0.0, 0.1927], ["N", 0.6667, 0.3333, 0.1927], ["N", 0.8333, 0.6667, 0.1927], ["N", 0.8333, 0.1667, 0.1927], ["Ga", 0.0, 0.5, 0.2374], ["Ga", 0.1667, 0.8333, 0.2374], ["Ga", 0.0, 0.0, 0.2374], ["Ga", 0.1667, 0.3333, 0.2374], ["Ga", 0.3333, 0.6667, 0.2374], ["Ga", 0.3333, 0.1667, 0.2374], ["Ga", 0.5, 0.5, 0.2374], ["Ga", 0.6667, 0.8333, 0.2374], ["Ga", 0.5, 0.0, 0.2374], ["Ga", 0.6667, 0.3333, 0.2374], ["Ga", 0.8333, 0.6667, 0.2374], ["Ga", 0.8333, 0.1667, 0.2374], ["N", 0.1667, 0.6667, 0.2521], ["N", 0.3333, 1.0, 0.2521], ["N", 0.1667, 0.1667, 0.2521], ["N", 0.3333, 0.5, 0.2521], ["N", 0.5, 0.8333, 0.2521], ["N", 0.5, 0.3333, 0.2521], ["N", 0.6667, 0.6667, 0.2521], ["N", 0.8333, 1.0, 0.2521], ["N", 0.6667, 0.1667, 0.2521], ["N", 0.8333, 0.5, 0.2521], ["N", 0.0, 0.8333, 0.2521], ["N", 1.0, 0.3333, 0.2521], ["H", 0.3333, 1.0, 0.2754], ["H", 0.1667, 0.1667, 0.2754], ["H", 0.3333, 0.5, 0.2754], ["H", 0.5, 0.8333, 0.2754], ["H", 0.6667, 0.6667, 0.2754], ["H", 0.6667, 0.1667, 0.2754], ["H", 0.8333, 0.5, 0.2754], ["H", 0.0, 0.8333, 0.2754], ["H", 1.0, 0.3333, 0.2754], ["O", 0.9914, 0.4872, 0.9575], ["Ti", 0.5315, 0.9386, 0.7593], ["Ti", 0.6776, 0.7455, 0.7662], ["O", 0.3052, 0.3896, 0.906], ["Zr", 0.4441, 0.11, 0.8046], ["O", 0.5096, 0.5556, 0.6844], ["Ti", 0.6968, 0.8282, 0.9168], ["O", 0.1216, 0.5955, 0.792], ["O", 0.0307, 0.8729, 0.731], ["O", 0.9444, 0.3601, 0.7406], ["O", 0.8288, 0.7708, 0.9083], ["O", 0.4622, 0.7965, 0.7316], ["O", 0.1457, 0.3138, 0.9559], ["Ti", 0.8105, 0.0451, 0.7116], ["Zr", 0.9683, 0.5708, 0.8207], ["O", 0.0537, 0.9843, 0.8533], ["O", 0.6337, 0.8714, 0.7846], ["O", 0.9604, 0.6259, 0.911], ["Ti", 0.8122, 0.4836, 0.9346], ["O", 0.4347, 0.2644, 0.7868], ["O", 0.334, 0.5744, 0.8539], ["Zr", 0.3749, 0.3873, 0.7665], ["O", 0.9491, 0.7292, 0.8502], ["Ti", 0.3712, 0.5584, 0.9301], ["O", 0.9986, 0.153, 0.7239], ["O", 0.473, 0.5256, 0.8024], ["O", 0.6413, 0.3681, 0.6831], ["O", 0.2064, 0.7639, 0.7403], ["O", 0.8381, 0.3491, 0.9114], ["Ti", 0.4889, 0.1832, 0.9376], ["O", 0.5083, 0.6012, 0.747], ["O", 0.1723, 0.5194, 0.9101], ["Ti", 0.3519, 0.7568, 0.8547], ["O", 0.7967, 0.8858, 0.7392], ["O", 0.5807, 0.2337, 0.8418], ["O", 0.487, 0.369, 0.7278], ["O", 0.0391, 0.4754, 0.682], ["O", 0.2318, 0.1606, 0.7399], ["O", 0.7503, 0.6434, 0.7352], ["Ti", 0.1415, 0.419, 0.8715], ["O", 0.83, 0.4222, 0.7935], ["O", 0.1997, 0.8418, 0.6817], ["Ti", 0.9777, 0.3243, 0.9349], ["O", 0.8791, 0.1888, 0.7938], ["O", 0.8059, 0.4711, 0.8567], ["O", 0.6641, 0.2845, 0.741], ["O", 0.3095, 0.6649, 0.9562], ["O", 0.3416, 0.2024, 0.9597], ["O", 0.0116, 0.985, 0.6811], ["Ti", 0.4031, 0.6124, 0.7135], ["O", 0.8572, 0.1892, 0.9582], ["Zr", 0.7036, 0.025, 0.8226], ["Zr", 0.1662, 0.6927, 0.9269], ["Ti", 0.8679, 0.8079, 0.7101], ["O", 0.0226, 0.7704, 0.7958], ["Zr", 0.1562, 0.8855, 0.8662], ["O", 0.7881, 0.1804, 0.8546], ["O", 0.2099, 0.7721, 0.8359], ["O", 0.1243, 0.7873, 0.9619], ["O", 0.6541, 0.6292, 0.8581], ["O", 0.4639, 0.5231, 0.9585], ["O", 0.5746, 0.2002, 0.8981], ["O", 0.1567, 0.2954, 0.68], ["Ti", 0.0422, 0.356, 0.7089], ["O", 0.8407, 0.6445, 0.9603], ["O", 0.3209, 0.1666, 0.6834], ["O", 0.0519, 0.4854, 0.8522], ["Ti", 0.0341, 0.189, 0.8058], ["Ti", 0.6316, 0.5102, 0.7068], ["O", 0.4153, 0.3523, 0.8544], ["Zr", 0.5028, 0.1906, 0.7126], ["Ti", 0.7923, 0.2838, 0.7667], ["Ti", 0.3243, 0.8475, 0.7079], ["O", 0.7335, 0.8799, 0.6849], ["O", 0.3464, 0.1655, 0.9067], ["Ti", 0.1266, 0.9976, 0.761], ["O", 0.4753, 0.038, 0.9572], ["O", 0.1326, 0.8757, 0.9107], ["Ti", 0.1485, 0.146, 0.7005], ["O", 0.9975, 0.9532, 0.9604], ["O", 0.2986, 0.7989, 0.8906], ["O", 0.1836, 0.312, 0.7853], ["O", 0.8544, 0.1883, 0.6832], ["O", 0.6862, 0.4834, 0.908], ["O", 0.3965, 0.8772, 0.7904], ["O", 0.0808, 0.0943, 0.9066], ["Ti", 0.201, 0.7746, 0.7818], ["O", 0.7038, 0.0695, 0.7383], ["O", 0.8089, 0.662, 0.6814], ["Ti", 0.2274, 0.2278, 0.9274], ["Ti", 0.9794, 0.8132, 0.9377], ["O", 0.2489, 0.9834, 0.7846], ["Ti", 0.4746, 0.5274, 0.8426], ["Ti", 0.9657, 0.0887, 0.8754], ["O", 0.4246, 0.0143, 0.738], ["Ti", 0.9335, 0.8572, 0.819], ["O", 0.6495, 0.3319, 0.9585], ["O", 0.248, 0.4646, 0.7265], ["O", 0.7703, 0.7401, 0.7996], ["O", 0.3442, 0.6981, 0.6835], ["O", 0.3282, 0.0544, 0.8468], ["O", 0.0868, 0.2497, 0.8463], ["Ti", 0.738, 0.2908, 0.8726], ["O", 0.0067, 0.2655, 0.8967], ["O", 0.0199, 0.0179, 0.7903], ["O", 0.7934, 0.9872, 0.8943], ["O", 0.5245, 0.8922, 0.8459], ["Ti", 0.7881, 0.6135, 0.8785], ["O", 0.5109, 0.698, 0.9077], ["O", 0.689, 0.8542, 0.9563], ["Ti", 0.4416, 0.2133, 0.8693], ["O", 0.8582, 0.9886, 0.8331], ["O", 0.6222, 0.1133, 0.7905], ["O", 0.4886, 0.0279, 0.6836]]}, "structure_after_r2scan": {"lattice_angstrom": [[9.567, 5.524, 0.0], [-9.567, 5.524, 0.0], [0.0, 0.0, 43.754]], "sites_fractional": [["Ga", 0.0086, 0.5027, 0.6422], ["Ga", 0.1718, 0.8394, 0.6405], ["Ga", 0.0019, 0.0012, 0.6381], ["Ga", 0.1677, 0.3336, 0.6384], ["Ga", 0.336, 0.6755, 0.6417], ["Ga", 0.3367, 0.171, 0.6392], ["Ga", 0.5023, 0.5118, 0.6418], ["Ga", 0.6788, 0.8451, 0.6439], ["Ga", 0.502, 0.0091, 0.643], ["Ga", 0.6685, 0.3426, 0.642], ["Ga", 0.8372, 0.6709, 0.6403], ["Ga", 0.8401, 0.1754, 0.6411], ["N", 0.1698, 0.671, 0.6264], ["N", 0.3376, 0.0056, 0.6254], ["N", 0.1693, 0.168, 0.6246], ["N", 0.3348, 0.5067, 0.6274], ["N", 0.5083, 0.8424, 0.6287], ["N", 0.5024, 0.3439, 0.6267], ["N", 0.6703, 0.6749, 0.627], ["N", 0.8381, 0.0082, 0.6258], ["N", 0.6705, 0.1753, 0.6281], ["N", 0.8399, 0.5037, 0.6278], ["N", 0.0032, 0.8342, 0.6256], ["N", 0.0038, 0.3374, 0.6251], ["Ga", 0.1668, 0.6668, 0.5821], ["Ga", 0.3341, 0.0004, 0.5816], ["Ga", 0.1671, 0.1666, 0.5809], ["Ga", 0.334, 0.5014, 0.5821], ["Ga", 0.502, 0.8352, 0.5832], ["Ga", 0.5005, 0.3351, 0.5821], ["Ga", 0.667, 0.6683, 0.5823], ["Ga", 0.8332, 0.0008, 0.5817], ["Ga", 0.6668, 0.1676, 0.5828], ["Ga", 0.8346, 0.5002, 0.5826], ["Ga", 0.0007, 0.833, 0.5814], ["Ga", 0.9999, 0.3337, 0.5814], ["N", 0.0, 0.5, 0.5673], ["N", 0.1667, 0.8333, 0.5673], ["N", 0.0, 0.0, 0.5673], ["N", 0.1667, 0.3333, 0.5673], ["N", 0.3333, 0.6667, 0.5673], ["N", 0.3333, 0.1667, 0.5673], ["N", 0.5, 0.5, 0.5673], ["N", 0.6667, 0.8333, 0.5673], ["N", 0.5, 0.0, 0.5673], ["N", 0.6667, 0.3333, 0.5673], ["N", 0.8333, 0.6667, 0.5673], ["N", 0.8333, 0.1667, 0.5673], ["Ga", 0.0, 0.5, 0.5225], ["Ga", 0.1667, 0.8333, 0.5225], ["Ga", 0.0, 0.0, 0.5225], ["Ga", 0.1667, 0.3333, 0.5225], ["Ga", 0.3333, 0.6667, 0.5225], ["Ga", 0.3333, 0.1667, 0.5225], ["Ga", 0.5, 0.5, 0.5225], ["Ga", 0.6667, 0.8333, 0.5225], ["Ga", 0.5, 0.0, 0.5225], ["Ga", 0.6667, 0.3333, 0.5225], ["Ga", 0.8333, 0.6667, 0.5225], ["Ga", 0.8333, 0.1667, 0.5225], ["N", 0.1667, 0.6667, 0.5079], ["N", 0.3333, 1.0, 0.5079], ["N", 0.1667, 0.1667, 0.5079], ["N", 0.3333, 0.5, 0.5079], ["N", 0.5, 0.8333, 0.5079], ["N", 0.5, 0.3333, 0.5079], ["N", 0.6667, 0.6667, 0.5079], ["N", 0.8333, 1.0, 0.5079], ["N", 0.6667, 0.1667, 0.5079], ["N", 0.8333, 0.5, 0.5079], ["N", 0.0, 0.8333, 0.5079], ["N", 1.0, 0.3333, 0.5079], ["Ga", 0.1667, 0.6667, 0.4632], ["Ga", 0.3333, 1.0, 0.4632], ["Ga", 0.1667, 0.1667, 0.4632], ["Ga", 0.3333, 0.5, 0.4632], ["Ga", 0.5, 0.8333, 0.4632], ["Ga", 0.5, 0.3333, 0.4632], ["Ga", 0.6667, 0.6667, 0.4632], ["Ga", 0.8333, 1.0, 0.4632], ["Ga", 0.6667, 0.1667, 0.4632], ["Ga", 0.8333, 0.5, 0.4632], ["Ga", 0.0, 0.8333, 0.4632], ["Ga", 1.0, 0.3333, 0.4632], ["N", 0.0, 0.5, 0.4485], ["N", 0.1667, 0.8333, 0.4485], ["N", 0.0, 0.0, 0.4485], ["N", 0.1667, 0.3333, 0.4485], ["N", 0.3333, 0.6667, 0.4485], ["N", 0.3333, 0.1667, 0.4485], ["N", 0.5, 0.5, 0.4485], ["N", 0.6667, 0.8333, 0.4485], ["N", 0.5, 0.0, 0.4485], ["N", 0.6667, 0.3333, 0.4485], ["N", 0.8333, 0.6667, 0.4485], ["N", 0.8333, 0.1667, 0.4485], ["Ga", 0.0, 0.5, 0.4038], ["Ga", 0.1667, 0.8333, 0.4038], ["Ga", 0.0, 0.0, 0.4038], ["Ga", 0.1667, 0.3333, 0.4038], ["Ga", 0.3333, 0.6667, 0.4038], ["Ga", 0.3333, 0.1667, 0.4038], ["Ga", 0.5, 0.5, 0.4038], ["Ga", 0.6667, 0.8333, 0.4038], ["Ga", 0.5, 0.0, 0.4038], ["Ga", 0.6667, 0.3333, 0.4038], ["Ga", 0.8333, 0.6667, 0.4038], ["Ga", 0.8333, 0.1667, 0.4038], ["N", 0.1667, 0.6667, 0.3892], ["N", 0.3333, 1.0, 0.3892], ["N", 0.1667, 0.1667, 0.3892], ["N", 0.3333, 0.5, 0.3892], ["N", 0.5, 0.8333, 0.3892], ["N", 0.5, 0.3333, 0.3892], ["N", 0.6667, 0.6667, 0.3892], ["N", 0.8333, 1.0, 0.3892], ["N", 0.6667, 0.1667, 0.3892], ["N", 0.8333, 0.5, 0.3892], ["N", 0.0, 0.8333, 0.3892], ["N", 1.0, 0.3333, 0.3892], ["H", 0.3333, 1.0, 0.3659], ["H", 0.1667, 0.1667, 0.3659], ["H", 0.3333, 0.5, 0.3659], ["H", 0.5, 0.8333, 0.3659], ["H", 0.6667, 0.6667, 0.3659], ["H", 0.6667, 0.1667, 0.3659], ["H", 0.8333, 0.5, 0.3659], ["H", 0.0, 0.8333, 0.3659], ["H", 1.0, 0.3333, 0.3659], ["Ga", 0.999, 0.4952, 0.0011], ["Ga", 0.1603, 0.8248, 0.0025], ["Ga", 0.9974, 0.9917, 0.9996], ["Ga", 0.1621, 0.3251, 0.9988], ["Ga", 0.3285, 0.66, 0.9993], ["Ga", 0.328, 0.164, 0.0006], ["Ga", 0.4934, 0.4953, 0.9999], ["Ga", 0.6667, 0.8302, 0.9985], ["Ga", 0.4947, 0.9979, 0.9989], ["Ga", 0.662, 0.3273, 0.0015], ["Ga", 0.83, 0.6594, 0.0021], ["Ga", 0.8323, 0.1626, 0.0004], ["N", 0.1653, 0.6604, 0.0159], ["N", 0.328, 0.996, 0.0146], ["N", 0.1612, 0.1603, 0.0146], ["N", 0.3265, 0.4936, 0.0147], ["N", 0.4979, 0.8308, 0.0124], ["N", 0.4965, 0.3306, 0.015], ["N", 0.6624, 0.6619, 0.0141], ["N", 0.8325, 0.9955, 0.0141], ["N", 0.6636, 0.1605, 0.0145], ["N", 0.8304, 0.4923, 0.0155], ["N", 0.9948, 0.8269, 0.0163], ["N", 0.9993, 0.3289, 0.0151], ["Ga", 0.1668, 0.6655, 0.0598], ["Ga", 0.3329, 0.9999, 0.0593], ["Ga", 0.1657, 0.1662, 0.0592], ["Ga", 0.3318, 0.4989, 0.059], ["Ga", 0.4998, 0.8331, 0.0583], ["Ga", 0.4995, 0.3335, 0.0594], ["Ga", 0.6658, 0.6662, 0.059], ["Ga", 0.8336, 0.9994, 0.0588], ["Ga", 0.6665, 0.1657, 0.0592], ["Ga", 0.8333, 0.499, 0.0598], ["Ga", 0.9994, 0.8331, 0.06], ["Ga", 0.0006, 0.333, 0.0593], ["N", 0.0, 0.5, 0.074], ["N", 0.1667, 0.8333, 0.074], ["N", 0.0, 0.0, 0.074], ["N", 0.1667, 0.3333, 0.074], ["N", 0.3333, 0.6667, 0.074], ["N", 0.3333, 0.1667, 0.074], ["N", 0.5, 0.5, 0.074], ["N", 0.6667, 0.8333, 0.074], ["N", 0.5, 0.0, 0.074], ["N", 0.6667, 0.3333, 0.074], ["N", 0.8333, 0.6667, 0.074], ["N", 0.8333, 0.1667, 0.074], ["Ga", 0.0, 0.5, 0.1187], ["Ga", 0.1667, 0.8333, 0.1187], ["Ga", 0.0, 0.0, 0.1187], ["Ga", 0.1667, 0.3333, 0.1187], ["Ga", 0.3333, 0.6667, 0.1187], ["Ga", 0.3333, 0.1667, 0.1187], ["Ga", 0.5, 0.5, 0.1187], ["Ga", 0.6667, 0.8333, 0.1187], ["Ga", 0.5, 0.0, 0.1187], ["Ga", 0.6667, 0.3333, 0.1187], ["Ga", 0.8333, 0.6667, 0.1187], ["Ga", 0.8333, 0.1667, 0.1187], ["N", 0.1667, 0.6667, 0.1333], ["N", 0.3333, 1.0, 0.1333], ["N", 0.1667, 0.1667, 0.1333], ["N", 0.3333, 0.5, 0.1333], ["N", 0.5, 0.8333, 0.1333], ["N", 0.5, 0.3333, 0.1333], ["N", 0.6667, 0.6667, 0.1333], ["N", 0.8333, 1.0, 0.1333], ["N", 0.6667, 0.1667, 0.1333], ["N", 0.8333, 0.5, 0.1333], ["N", 0.0, 0.8333, 0.1333], ["N", 1.0, 0.3333, 0.1333], ["Ga", 0.1667, 0.6667, 0.1781], ["Ga", 0.3333, 1.0, 0.1781], ["Ga", 0.1667, 0.1667, 0.1781], ["Ga", 0.3333, 0.5, 0.1781], ["Ga", 0.5, 0.8333, 0.1781], ["Ga", 0.5, 0.3333, 0.1781], ["Ga", 0.6667, 0.6667, 0.1781], ["Ga", 0.8333, 1.0, 0.1781], ["Ga", 0.6667, 0.1667, 0.1781], ["Ga", 0.8333, 0.5, 0.1781], ["Ga", 0.0, 0.8333, 0.1781], ["Ga", 1.0, 0.3333, 0.1781], ["N", 0.0, 0.5, 0.1927], ["N", 0.1667, 0.8333, 0.1927], ["N", 0.0, 0.0, 0.1927], ["N", 0.1667, 0.3333, 0.1927], ["N", 0.3333, 0.6667, 0.1927], ["N", 0.3333, 0.1667, 0.1927], ["N", 0.5, 0.5, 0.1927], ["N", 0.6667, 0.8333, 0.1927], ["N", 0.5, 0.0, 0.1927], ["N", 0.6667, 0.3333, 0.1927], ["N", 0.8333, 0.6667, 0.1927], ["N", 0.8333, 0.1667, 0.1927], ["Ga", 0.0, 0.5, 0.2374], ["Ga", 0.1667, 0.8333, 0.2374], ["Ga", 0.0, 0.0, 0.2374], ["Ga", 0.1667, 0.3333, 0.2374], ["Ga", 0.3333, 0.6667, 0.2374], ["Ga", 0.3333, 0.1667, 0.2374], ["Ga", 0.5, 0.5, 0.2374], ["Ga", 0.6667, 0.8333, 0.2374], ["Ga", 0.5, 0.0, 0.2374], ["Ga", 0.6667, 0.3333, 0.2374], ["Ga", 0.8333, 0.6667, 0.2374], ["Ga", 0.8333, 0.1667, 0.2374], ["N", 0.1667, 0.6667, 0.2521], ["N", 0.3333, 1.0, 0.2521], ["N", 0.1667, 0.1667, 0.2521], ["N", 0.3333, 0.5, 0.2521], ["N", 0.5, 0.8333, 0.2521], ["N", 0.5, 0.3333, 0.2521], ["N", 0.6667, 0.6667, 0.2521], ["N", 0.8333, 1.0, 0.2521], ["N", 0.6667, 0.1667, 0.2521], ["N", 0.8333, 0.5, 0.2521], ["N", 0.0, 0.8333, 0.2521], ["N", 1.0, 0.3333, 0.2521], ["H", 0.3333, 1.0, 0.2754], ["H", 0.1667, 0.1667, 0.2754], ["H", 0.3333, 0.5, 0.2754], ["H", 0.5, 0.8333, 0.2754], ["H", 0.6667, 0.6667, 0.2754], ["H", 0.6667, 0.1667, 0.2754], ["H", 0.8333, 0.5, 0.2754], ["H", 0.0, 0.8333, 0.2754], ["H", 1.0, 0.3333, 0.2754], ["O", 0.9904, 0.4773, 0.9586], ["Ti", 0.5342, 0.946, 0.7593], ["Ti", 0.6688, 0.7507, 0.7659], ["O", 0.298, 0.3642, 0.906], ["Zr", 0.4255, 0.0954, 0.8036], ["O", 0.5142, 0.5609, 0.6853], ["Ti", 0.6948, 0.8078, 0.9177], ["O", 0.1427, 0.6161, 0.7962], ["O", 0.039, 0.9075, 0.7328], ["O", 0.9434, 0.3523, 0.7402], ["O", 0.8356, 0.7626, 0.9084], ["O", 0.4641, 0.801, 0.7317], ["O", 0.1439, 0.2977, 0.9561], ["Ti", 0.8151, 0.0501, 0.7121], ["Zr", 0.9744, 0.5661, 0.8228], ["O", 0.0294, 0.9779, 0.8444], ["O", 0.624, 0.8759, 0.7852], ["O", 0.9598, 0.6134, 0.9118], ["Ti", 0.8156, 0.4787, 0.9355], ["O", 0.4408, 0.2609, 0.785], ["O", 0.3254, 0.5564, 0.8577], ["Zr", 0.3691, 0.3755, 0.7665], ["O", 0.9405, 0.7225, 0.8512], ["Ti", 0.366, 0.5351, 0.9309], ["O", 0.0067, 0.1498, 0.7245], ["O", 0.4374, 0.4941, 0.8058], ["O", 0.6395, 0.3682, 0.6832], ["O", 0.2015, 0.7568, 0.7387], ["O", 0.8463, 0.3424, 0.9123], ["Ti", 0.4874, 0.1744, 0.9383], ["O", 0.498, 0.6027, 0.7506], ["O", 0.1616, 0.4944, 0.9121], ["Ti", 0.3437, 0.7462, 0.8594], ["O", 0.7929, 0.8909, 0.7389], ["O", 0.5778, 0.1798, 0.8426], ["O", 0.5006, 0.3873, 0.7293], ["O", 0.0427, 0.4782, 0.6824], ["O", 0.2622, 0.178, 0.7354], ["O", 0.75, 0.6545, 0.7351], ["Ti", 0.1379, 0.4027, 0.8721], ["O", 0.8424, 0.4228, 0.794], ["O", 0.2, 0.8437, 0.6815], ["Ti", 0.983, 0.3137, 0.9359], ["O", 0.8721, 0.1877, 0.7946], ["O", 0.7961, 0.457, 0.8566], ["O", 0.6635, 0.2872, 0.7404], ["O", 0.3068, 0.644, 0.9571], ["O", 0.3353, 0.1872, 0.9585], ["O", 0.016, 0.9845, 0.6799], ["Ti", 0.4041, 0.6138, 0.7148], ["O", 0.8567, 0.1798, 0.9589], ["Zr", 0.6818, 0.0391, 0.8259], ["Zr", 0.1677, 0.6775, 0.9273], ["Ti", 0.8737, 0.8195, 0.7112], ["O", 0.0042, 0.7456, 0.7958], ["Zr", 0.1384, 0.9078, 0.8673], ["O", 0.8045, 0.1771, 0.8599], ["O", 0.2, 0.7752, 0.8476], ["O", 0.1258, 0.7773, 0.9622], ["O", 0.6535, 0.6281, 0.8585], ["O", 0.458, 0.5001, 0.9591], ["O", 0.5804, 0.1947, 0.8998], ["O", 0.1576, 0.2956, 0.6798], ["Ti", 0.0472, 0.3579, 0.7086], ["O", 0.8442, 0.6414, 0.9604], ["O", 0.3257, 0.1723, 0.6812], ["O", 0.0471, 0.4734, 0.8546], ["Ti", 0.9998, 0.1496, 0.8078], ["Ti", 0.6428, 0.5179, 0.7061], ["O", 0.4479, 0.351, 0.857], ["Zr", 0.4898, 0.1944, 0.7143], ["Ti", 0.7898, 0.2839, 0.7659], ["Ti", 0.3275, 0.8519, 0.7072], ["O", 0.7403, 0.8871, 0.6848], ["O", 0.3433, 0.1445, 0.9058], ["Ti", 0.1256, 0.0434, 0.7626], ["O", 0.4773, 0.031, 0.9577], ["O", 0.139, 0.8548, 0.9104], ["Ti", 0.1539, 0.1451, 0.6991], ["O", 0.0153, 0.9594, 0.9584], ["O", 0.3325, 0.7742, 0.8988], ["O", 0.1644, 0.2294, 0.7833], ["O", 0.8636, 0.1915, 0.6832], ["O", 0.6882, 0.4751, 0.9089], ["O", 0.3828, 0.889, 0.7901], ["O", 0.0852, 0.0599, 0.8979], ["Ti", 0.1912, 0.7801, 0.7787], ["O", 0.7037, 0.0728, 0.7381], ["O", 0.818, 0.6691, 0.6821], ["Ti", 0.211, 0.1978, 0.9247], ["Ti", 0.9881, 0.8071, 0.9376], ["O", 0.2201, 0.9834, 0.785], ["Ti", 0.4696, 0.5165, 0.8452], ["Ti", 0.9444, 0.0751, 0.8732], ["O", 0.4183, 0.0161, 0.7383], ["Ti", 0.9151, 0.827, 0.8151], ["O", 0.648, 0.3236, 0.9589], ["O", 0.2467, 0.4631, 0.727], ["O", 0.7416, 0.7168, 0.7992], ["O", 0.347, 0.6991, 0.684], ["O", 0.3152, 0.0589, 0.8457], ["O", 0.0791, 0.2425, 0.8456], ["Ti", 0.7471, 0.287, 0.8756], ["O", 0.0133, 0.241, 0.8997], ["O", 0.9657, 0.9785, 0.7873], ["O", 0.7845, 0.9674, 0.8954], ["O", 0.5117, 0.8807, 0.8466], ["Ti", 0.7832, 0.6041, 0.8782], ["O", 0.5139, 0.6677, 0.9093], ["O", 0.6921, 0.8382, 0.957], ["Ti", 0.4506, 0.1984, 0.8698], ["O", 0.8367, 0.9967, 0.8338], ["O", 0.6143, 0.1148, 0.7887], ["O", 0.4857, 0.0289, 0.6844]]}, "definitions": "The barrier for holes is the channel's valence edge less the insulator's, and that for electrons is the insulator's conduction edge less the channel's. By our own rule, the glass's valence edge passes over one filled level for every 20 anions, which in oxides usually puts it 0.2 to 0.7 eV under the highest, and with nitrogen can put it further. Its conduction edge passes over up to as many empty levels that are spread over fewer than ten atoms.", "run_times": ["r²SCAN and HSE06 on the channel's crystal (4 atoms): 11 s on 16 vCPUs (Intel Xeon).", "melt, quench and vibrations of the glass with PET-MAD, 6 runs (105 atoms): 916 to 2,461 s each on 4 vCPUs (AMD EPYC, Intel Xeon).", "r²SCAN relaxation of the glass in the DFT code, 6 runs (105 atoms): 199 to 940 s each on 16 vCPUs (AMD EPYC, Intel Xeon).", "levels of the glass in the DFT code, once with HSE06 and twice with dielectric-dependent PBE0, 6 runs (105 atoms): 274 to 733 s each on 16 vCPUs (AMD EPYC, Intel Xeon).", "melt and quench of the insulator on the channel with PET-MAD, 10 runs (282 atoms): 543 to 1,715 s each on 16 vCPUs (AMD EPYC, Intel Xeon).", "r²SCAN relaxation of the stack in the DFT code, 10 runs (372 atoms): 385 to 1,401 s each on 16 vCPUs (Intel Xeon)."]}